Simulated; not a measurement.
{"formula": "Zr4SnC2Se", "space_group": "P-6m2", "property": "relaxed structure and formation energy", "method": {"name": "r²SCAN", "program": "dft", "known_error": "On alloys and other crystals with few anions or none in our tests, it missed measured formation enthalpies by 0.05 eV per atom and volumes by 1.5% on average. Its competing phases and elements may have used any of our builds. Put on one zero, their energies agreed within 0.13 meV per atom in nine of ten, but about one magnetic run in fifty ended in another state."}, "notes": ["A learned potential took the relaxation's first steps, and DFT finished it. No distortion of lower symmetry was looked for, except any that an order of spins or orbitals brings, so the crystal may be unstable against one.", "The values with spin–orbit coupling rest on a further run, with no atom moved. All the others leave it out.", "The hull is built from a list of measured and predicted phases of these elements, in the same method. Most of those were relaxed by a learned potential and then loosely by DFT, which in a few left the potential's cell as it was.", "In our tests the cohesive energies of 22 transition metals missed by 0.4 eV per atom on average, and a compound carries its elements' errors in proportion.", "The states at the Fermi level are averaged over about 0.1 eV.", "A label such as Zr1 counts that element's sites, in the structure's order.", "Our list of phases has no other structure of this formula, so none was compared."], "structure": {"cell": {"a": 3.429, "c": 13.615}, "sites": [["Zr", "2g", 0, 0, 0.3565], ["Zr", "2h", "1/3", "2/3", 0.1768], ["Sn", "1a", 0, 0, 0], ["C", "2i", "2/3", "1/3", 0.2666], ["Se", "1d", "1/3", "2/3", 0.5]], "relaxed_in": "r²SCAN", "before_relaxation": {"source": "a calculated one from the Open Quantum Materials Database", "space_group": "P-6m2", "cell": {"a": 3.433, "c": 13.695}, "sites": [["Zr", "2g", 0, 0, 0.3569], ["Zr", "2h", "1/3", "2/3", 0.1766], ["Sn", "1a", 0, 0, 0], ["C", "2i", "2/3", "1/3", 0.2658], ["Se", "1d", "1/3", "2/3", 0.5]]}}, "values": {"formation_energy_eV_per_atom": -1.128, "energy_above_hull_meV_per_atom": 7, "cohesive_energy_eV_per_atom": 6.6, "band_gap_eV": 0.0, "states_at_fermi_level_per_eV_per_atom": 0.37, "unenhanced_sommerfeld_coefficient_mJ_per_K2_per_mol_of_atoms": 0.86, "density_g_per_cm3": 7.03, "volume_Å3_per_atom": 17.33, "magnetic_order": "none", "formation_energy_with_spin_orbit_eV_per_atom": -1.128, "band_gap_with_spin_orbit_eV": 0.0, "states_at_fermi_level_with_spin_orbit_per_eV_per_atom": 0.37, "dimensions_of_bonding": 3, "is_polar": false, "nearest_neighbours_Å": {"Zr–C": 2.33, "Zr–Se": 2.78, "Zr–Sn": 3.12}, "neighbours": {"Zr1": "3 C at 2.33 Å, 3 Se at 2.78 Å and 9 Zr (3 at 3.15 and 6 at 3.43 Å) [ZrC₃Se₃ octahedron, angles 76 to 95°]", "Zr2": "3 C at 2.33 Å, 3 Sn at 3.12 Å and 9 Zr (3 at 3.15 and 6 at 3.43 Å)", "Sn": "6 Zr at 3.12 Å and 6 Sn at 3.43 Å [anticuboctahedron]", "C": "6 Zr at 2.33 Å", "Se": "6 Zr at 2.78 Å"}, "lowest_mixture_of_other_formulas": [{"formula": "Zr2CSe", "space_group": "P6_3/mmc", "share_of_atoms": 0.5, "formation_energy_eV_per_atom": -1.39, "structure_is_by_analogy": true}, {"formula": "Zr2SnC", "space_group": "P6_3/mmc", "share_of_atoms": 0.5, "formation_energy_eV_per_atom": -0.879, "structure_is_from": "the Materials Project"}], "energy_above_that_mixture_meV_per_atom": 7}, "notes_on_the_results": {"notes": ["Through its 3 C and 3 Se, Zr1 shares a face with 1 Zr, edges with 9 Zr, and corners with 9 Zr (Zr–C/Se–Zr 138 to 180°). Through its 3 C, Zr2 shares edges with 3 Zr, and corners with 9 Zr (Zr–C–Zr 95 to 180°). That count leaves out Sn.", "The formation energy is relative to ω-Zr (lower in r²SCAN than its usual form), grey Sn, graphite and trigonal Se.", "No lower state came from starting with parallel spins."]}, "run_times": {"relaxation_and_ground_state": ["The learned potential PET-MAD, first guess at the structure, which DFT may not use (8 atoms): 12 s on 4 vCPUs (AMD EPYC).", "r²SCAN single point, 5 runs (8 atoms): from 9 s (300 k-points, light settings) to 18 s (784 k-points) on 4 vCPUs (AMD EPYC), summing to 66 s.", "r²SCAN relaxation (8 atoms, 363 k-points, 5 steps): 20 s on 4 vCPUs (AMD EPYC).", "r²SCAN relaxation (8 atoms, 784 k-points, 5 steps): 12 s on 16 vCPUs (AMD EPYC).", "r²SCAN single point with band energies (8 atoms, 432 k-points, bands at 144 k-points): 28 s on 4 vCPUs (AMD EPYC).", "r²SCAN single point with density of states (8 atoms, 243 k-points, 1,944-point k-mesh for the density of states): 19 s on 4 vCPUs (AMD EPYC).", "r²SCAN+SOC single point with density of states (8 atoms, 243 k-points, 1,944-point k-mesh for the density of states): 21 s on 16 vCPUs (AMD EPYC).", "Together these used 18 vCPU-minutes."]}}